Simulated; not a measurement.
{"series": "recombinative desorption, as the crystal changes (reaction: F* + H* → HF(g); face: (111)-2×2 with adatoms; cover of the other sites: none; site: an adatom and the nearest rest atom)", "what_changes": "the crystal", "about": "These values are gathered from the members' own records, and the series may have further members that aren't given here. A pair of members is compared in the methods that have both. The methods disagree on it if two put it in opposite orders, each by more than any stated margin, and it's otherwise too close to tell if one is within that margin. Signs are counted likewise. A percentage is null where the mean size is within the margin. Agreement between methods doesn't show that they're right.", "quantities": [{"quantity": "the barrier from the lowest earlier minimum on the surface to the saddle, in eV", "methods_and_checks": ["Plane-wave PAW DFT on slabs in the DFT code, with no zero-point terms. A learned potential proposed the structures, r²SCAN+rVV10 converged them, and any other method is a single point on those. This sort of step missed our check against measurements. Against 6 measured barriers to the desorption of H₂ from Si, Ge and diamond, and of HCl and HBr from Ge, with zero-point terms added and the lowest of our mechanisms for each, r²SCAN+rVV10 was off by 0.33 eV on average (15% of their mean size), and too high in 4. On the same structures the error was 0.34 eV (15%) in HSE06-D3(BJ), 0.43 eV (19%) in rev-vdW-DF2, 0.49 eV (21%) in RPBE. Of 8 differences over 0.3 eV between those cases, r²SCAN+rVV10 had the right sign in 8, and was off by 0.63 eV (39%) on average. Most of the references rest on desorption peaks with an assumed prefactor, and are uncertain by about 15%. The largest misses, on diamond, are each for one mechanism. RPBE has no dispersion term, so can put a state that dispersion binds, as it does a large adsorbed molecule, far too high. The methods' agreement is therefore also counted without it."], "members": [{"member": "Ge, at an adatom and the nearest rest atom (Ge–F and Ge–H)", "r²SCAN+rVV10": 1.36, "HSE06-D3(BJ)": 1.46, "rev-vdW-DF2": 1.11, "RPBE": 1.29}, {"member": "Si, at an adatom and the nearest rest atom (Si–F and Si–H)", "r²SCAN+rVV10": 2.84, "HSE06-D3(BJ)": 2.87, "rev-vdW-DF2": 2.53, "RPBE": 2.64}], "agreement": {"margin": 0.03, "all methods but RPBE": {"on_each_member's_sign": {"agree": 2, "disagree": 0}, "on_each_pair's_order": {"agree": 1, "disagree": 0}}, "all methods": {"on_each_member's_sign": {"agree": 2, "disagree": 0}, "on_each_pair's_order": {"agree": 1, "disagree": 0}}, "HSE06-D3(BJ) against r²SCAN+rVV10": {"on_each_member's_sign": {"agree": 2, "disagree": 0}, "on_each_pair's_order": {"agree": 1, "disagree": 0}, "mean_difference": 0.065, "mean_absolute_difference_as_percent_of_the_mean_size": 3.1, "mean_absolute_difference_in_changes_between_members_as_percent_of_their_mean_size": 4.7}, "rev-vdW-DF2 against r²SCAN+rVV10": {"on_each_member's_sign": {"agree": 2, "disagree": 0}, "on_each_pair's_order": {"agree": 1, "disagree": 0}, "mean_difference": -0.28, "mean_absolute_difference_as_percent_of_the_mean_size": 13.3, "mean_absolute_difference_in_changes_between_members_as_percent_of_their_mean_size": 4.1}, "RPBE against r²SCAN+rVV10": {"on_each_member's_sign": {"agree": 2, "disagree": 0}, "on_each_pair's_order": {"agree": 1, "disagree": 0}, "mean_difference": -0.135, "mean_absolute_difference_as_percent_of_the_mean_size": 6.4, "mean_absolute_difference_in_changes_between_members_as_percent_of_their_mean_size": 8.8}}}, {"quantity": "the largest rise on the whole way from the reactants to the products, any desorption included, in eV", "methods_and_checks": ["Plane-wave PAW DFT on slabs in the DFT code, with no zero-point terms. A learned potential proposed the structures, r²SCAN+rVV10 converged them, and any other method is a single point on those. This sort of step missed our check against measurements. Against 6 measured barriers to the desorption of H₂ from Si, Ge and diamond, and of HCl and HBr from Ge, with zero-point terms added and the lowest of our mechanisms for each, r²SCAN+rVV10 was off by 0.33 eV on average (15% of their mean size), and too high in 4. On the same structures the error was 0.34 eV (15%) in HSE06-D3(BJ), 0.43 eV (19%) in rev-vdW-DF2, 0.49 eV (21%) in RPBE. Of 8 differences over 0.3 eV between those cases, r²SCAN+rVV10 had the right sign in 8, and was off by 0.63 eV (39%) on average. Most of the references rest on desorption peaks with an assumed prefactor, and are uncertain by about 15%. The largest misses, on diamond, are each for one mechanism. RPBE has no dispersion term, so can put a state that dispersion binds, as it does a large adsorbed molecule, far too high. The methods' agreement is therefore also counted without it."], "members": [{"member": "Ge, at an adatom and the nearest rest atom (Ge–F and Ge–H)", "r²SCAN+rVV10": 1.36, "HSE06-D3(BJ)": 1.46, "rev-vdW-DF2": 1.11, "RPBE": 1.29}, {"member": "Si, at an adatom and the nearest rest atom (Si–F and Si–H)", "r²SCAN+rVV10": 2.97, "HSE06-D3(BJ)": 2.89, "rev-vdW-DF2": 2.67, "RPBE": 2.64}], "agreement": {"margin": 0.03, "all methods but RPBE": {"on_each_member's_sign": {"agree": 2, "disagree": 0}, "on_each_pair's_order": {"agree": 1, "disagree": 0}}, "all methods": {"on_each_member's_sign": {"agree": 2, "disagree": 0}, "on_each_pair's_order": {"agree": 1, "disagree": 0}}, "HSE06-D3(BJ) against r²SCAN+rVV10": {"on_each_member's_sign": {"agree": 2, "disagree": 0}, "on_each_pair's_order": {"agree": 1, "disagree": 0}, "mean_difference": 0.01, "mean_absolute_difference_as_percent_of_the_mean_size": 4.2, "mean_absolute_difference_in_changes_between_members_as_percent_of_their_mean_size": 11.2}, "rev-vdW-DF2 against r²SCAN+rVV10": {"on_each_member's_sign": {"agree": 2, "disagree": 0}, "on_each_pair's_order": {"agree": 1, "disagree": 0}, "mean_difference": -0.275, "mean_absolute_difference_as_percent_of_the_mean_size": 12.7, "mean_absolute_difference_in_changes_between_members_as_percent_of_their_mean_size": 3.1}, "RPBE against r²SCAN+rVV10": {"on_each_member's_sign": {"agree": 2, "disagree": 0}, "on_each_pair's_order": {"agree": 1, "disagree": 0}, "mean_difference": -0.2, "mean_absolute_difference_as_percent_of_the_mean_size": 9.2, "mean_absolute_difference_in_changes_between_members_as_percent_of_their_mean_size": 16.1}}}, {"quantity": "the reaction energy, in eV", "methods_and_checks": ["Plane-wave PAW DFT on slabs in the DFT code, with no zero-point terms. A learned potential proposed the structures, r²SCAN+rVV10 converged them, and any other method is a single point on those. This sort of step missed our check against measurements. Against 6 measured barriers to the desorption of H₂ from Si, Ge and diamond, and of HCl and HBr from Ge, with zero-point terms added and the lowest of our mechanisms for each, r²SCAN+rVV10 was off by 0.33 eV on average (15% of their mean size), and too high in 4. On the same structures the error was 0.34 eV (15%) in HSE06-D3(BJ), 0.43 eV (19%) in rev-vdW-DF2, 0.49 eV (21%) in RPBE. Of 8 differences over 0.3 eV between those cases, r²SCAN+rVV10 had the right sign in 8, and was off by 0.63 eV (39%) on average. Most of the references rest on desorption peaks with an assumed prefactor, and are uncertain by about 15%. The largest misses, on diamond, are each for one mechanism. RPBE has no dispersion term, so can put a state that dispersion binds, as it does a large adsorbed molecule, far too high. The methods' agreement is therefore also counted without it."], "members": [{"member": "Ge, at an adatom and the nearest rest atom (Ge–F and Ge–H)", "r²SCAN+rVV10": 1.2, "HSE06-D3(BJ)": 1.12, "rev-vdW-DF2": 0.87, "RPBE": 0.74}, {"member": "Si, at an adatom and the nearest rest atom (Si–F and Si–H)", "r²SCAN+rVV10": 2.97, "HSE06-D3(BJ)": 2.89, "rev-vdW-DF2": 2.67, "RPBE": 2.48}], "agreement": {"margin": 0.03, "all methods but RPBE": {"on_each_member's_sign": {"agree": 2, "disagree": 0}, "on_each_pair's_order": {"agree": 1, "disagree": 0}}, "all methods": {"on_each_member's_sign": {"agree": 2, "disagree": 0}, "on_each_pair's_order": {"agree": 1, "disagree": 0}}, "HSE06-D3(BJ) against r²SCAN+rVV10": {"on_each_member's_sign": {"agree": 2, "disagree": 0}, "on_each_pair's_order": {"agree": 1, "disagree": 0}, "mean_difference": -0.08, "mean_absolute_difference_as_percent_of_the_mean_size": 3.8, "mean_absolute_difference_in_changes_between_members_as_percent_of_their_mean_size": 0.0}, "rev-vdW-DF2 against r²SCAN+rVV10": {"on_each_member's_sign": {"agree": 2, "disagree": 0}, "on_each_pair's_order": {"agree": 1, "disagree": 0}, "mean_difference": -0.315, "mean_absolute_difference_as_percent_of_the_mean_size": 15.1, "mean_absolute_difference_in_changes_between_members_as_percent_of_their_mean_size": 1.7}, "RPBE against r²SCAN+rVV10": {"on_each_member's_sign": {"agree": 2, "disagree": 0}, "on_each_pair's_order": {"agree": 1, "disagree": 0}, "mean_difference": -0.475, "mean_absolute_difference_as_percent_of_the_mean_size": 22.8, "mean_absolute_difference_in_changes_between_members_as_percent_of_their_mean_size": 1.7}}}]}